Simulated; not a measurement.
{"formula": "AsS2", "space_group": "P-1", "property": "lattice thermal conductivity", "of": {"temperature_K": 600}, "method": {"name": "the phonons' Boltzmann equation by relaxation times, with three-phonon and isotope scattering, and wave-like tunnelling between branches, on forces from r²SCAN+rVV10", "program": "The DFT code and phono3py 4.13, with our own scripts for the force constants", "known_error": "In our tests near 300 K, some in PBEsol, crystals that were too anharmonic for this method or had imaginary modes came out at 0.3 to 4 times the measured value."}, "notes": ["An element's sites are numbered in the order in which the structure lists them.", "Wavevectors q are in the reciprocal axes of the conventional cell.", "The remaining notes are on the crystal's structure and ground state.", "The gap in r²SCAN+rVV10 is typically 20 to 30% too narrow, by our tests."], "caution": "Some of these results are doubtful; see the notes after them.", "values": {"conductivity_W_per_m_K": null}, "structure": {"cell": {"a": 3.878, "b": 5.65, "c": 7.351, "alpha": 68.69, "beta": 75.16, "gamma": 83.05}, "sites": [["As", "2i", 0.2328, 0.427, 0.2235], ["S", "2i", 0.2674, 0.7641, 0.9393], ["S", "2i", 0.4727, 0.3548, 0.6394]], "relaxed_in": "r²SCAN+rVV10", "starting_structure": "a calculated one from the Alexandria database"}, "ground_state": {"method": "r²SCAN+rVV10", "program": "dft", "energy_above_hull_meV_per_atom": 78, "magnetic_order": "none"}, "notes_on_the_results": {"notes": ["The conductivity isn't settled, since the fitted force constants give imaginary phonons, among them one of 8i cm⁻¹ at q = (1/12, 1/12, 1/6) (in the Brillouin zone of P-1), with 54% of its kinetic energy on As and 46% on S (24% on S2 and 22% on S1), which may be the fit's error or a real instability.", "With the imaginary modes simply left out, phono3py gives 1.1 W/(m K) at 600 K, as a mean over directions, with principal values from 0.43 to 1.6. That is by relaxation times and tunnelling, and without four-phonon scattering. It may be far off, and counts as no value. In our test in DFT, five real crystals with modes of up to 110i cm⁻¹ came out at 0.3 to 1.9 times their measured conductivities.", "In its harmonic spectrum, by frozen waves, a mode at Γ or on the zone's boundary is too soft, beside the calculation's noise, to be sure of its frequency or that it's real.", "The remaining notes are on the crystal's structure and ground state.", "Another structure of this formula, one from OQMD in space group C2, whose strongest bonds, judged by their lengths, form layers, lies 62 meV per atom below the crystal.", "Another structure of this formula, one from the Materials Project in space group P2_1, lies 59 meV per atom below the crystal."]}, "run_times": {"this_property": ["Drawing of randomly displaced supercells: 1 s on 4 vCPUs (AMD EPYC).", "r²SCAN+rVV10 single point, 122 runs: from 5 s (30 atoms, 15 k-points) to 17 s (30 atoms, 32 k-points) on 16 vCPUs (AMD EPYC), summing to 17 min.", "r²SCAN+rVV10 single point, 126 runs: from 10 s (18 atoms, 12 k-points) to 22 s (30 atoms, 2×2×2 k-mesh) on 4 vCPUs (AMD EPYC), summing to 30 min.", "r²SCAN DFPT permittivity and Born charges with their ground state (6 atoms, 120 k-points, further k-points of its own for the field's response): 17 s on 16 vCPUs (AMD EPYC).", "phono3py, harmonic phonons, after a fit of force constants to given forces (6 atoms, 1,989 q-points): 65 s on 16 vCPUs (AMD EPYC).", "phono3py, phonon Boltzmann transport by relaxation times with three-phonon scattering, after a fit of force constants to given forces (6 atoms, 1,989 q-points): 9.4 min on 16 vCPUs (AMD EPYC).", "Together these used 9.4 vCPU-hours."]}}